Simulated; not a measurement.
{"formula": "K14Cd9Tl21", "space_group": "P-62m", "property": "electric field gradients and quadrupole couplings", "method": {"name": "r²SCAN", "program": "dft", "known_error": "In our tests on 74 crystals, 83 quadrupole couplings of various elements lay typically 10% from the measured ones, and within 25% four times in five, though small ones can be far off."}, "notes": ["The gradients are for atoms at rest. Vzz is the tensor's principal value of largest size. A coupling is the size of eQVzz/h, for the isotope's tabulated quadrupole moment Q (Stone, IAEA, INDC(NDS)-0833, 2021). A site's number counts its element's sites in the structure's order.", "Spin–orbit coupling is left out, which can move the gradients at and beside Tl. In our tests it moved some heavy elements' by next to nothing, and Bi's in Bi₂Se₃ by over half."], "caution": "Some of these results are doubtful; see the notes after them.", "values": {"sites": {"K1": {"Vzz_1e21_V_per_m2": 2.08, "asymmetry": 0.0, "Vzz_axis": "along c", "isotope": "39K", "quadrupole_coupling_size_MHz": 3.03, "highest_NQR_line_MHz": 1.51}, "K2": {"Vzz_1e21_V_per_m2": -0.7, "asymmetry": 0.83, "Vzz_axis": "at 24° to its shortest bond (to Cd)", "isotope": "39K", "quadrupole_coupling_size_MHz": 1.02, "highest_NQR_line_MHz": 0.568}, "K3": {"Vzz_1e21_V_per_m2": -1.24, "asymmetry": 0.96, "Vzz_axis": "at 77° to its shortest bond (to Tl)", "isotope": "39K", "quadrupole_coupling_size_MHz": 1.81, "highest_NQR_line_MHz": 1.04}, "Cd1": {"Vzz_1e21_V_per_m2": -7.68, "asymmetry": 0.63}, "Cd2": {"Vzz_1e21_V_per_m2": 3.55, "asymmetry": 0.17}, "Tl1": {"Vzz_1e21_V_per_m2": -4.08, "asymmetry": 0.0}, "Tl2": {"Vzz_1e21_V_per_m2": 23.1, "asymmetry": 0.59}, "Tl3": {"Vzz_1e21_V_per_m2": -9.55, "asymmetry": 0.0}, "Tl4": {"Vzz_1e21_V_per_m2": -20.2, "asymmetry": 0.04}, "Tl5": {"Vzz_1e21_V_per_m2": 17.2, "asymmetry": 0.82}}}, "structure": {"cell": {"a": 9.992, "c": 17.378}, "sites": [["K", "2c", "1/3", "2/3", 0], ["K", "6i", 0.2521, 0, 0.3226], ["K", "6i", 0.6122, 0, 0.1856], ["Cd", "3g", 0.8353, 0, 0.5], ["Cd", "6k", 0.172, 0.4736, 0.5], ["Tl", "2e", 0, 0, 0.1518], ["Tl", "3f", 0.7768, 0, 0], ["Tl", "4h", "1/3", "2/3", 0.337], ["Tl", "6i", 0.2929, 0, 0.0936], ["Tl", "6i", 0.6024, 0, 0.3917]], "relaxed_in": "r²SCAN", "starting_structure": "a calculated one from the Materials Project"}, "ground_state": {"method": "r²SCAN", "program": "dft", "energy_above_hull_meV_per_atom": 0, "magnetic_order": "none"}, "notes_on_the_results": {"notes": ["At Cd1, Cd2, Tl1, Tl2, Tl3, Tl4 and Tl5, a coarser mesh of k-points may change the gradient by up to a quarter, or by 0.04 × 10²¹ V/m² where it is small.", "We haven't compared a gradient at Tl1, Tl2, Tl3, Tl4 and Tl5 with measurement, so the known error doesn't cover it.", "Where the asymmetry is near 1, Vzz's sign and axis say little.", "The remaining notes are on the crystal's structure and ground state.", "Spin–orbit coupling takes the ground state's density of states at the Fermi level from 0.17 to 0.32 per eV per atom."]}, "run_times": {"this_property": ["r²SCAN single point with electric field gradients, 2 runs (44 atoms): 48 s (75 k-points) and 77 s (81 k-points) on 16 vCPUs."]}}